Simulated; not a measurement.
{"formula": "V2RuB2", "space_group": "Cmmm", "property": "Bader charges", "method": {"name": "r²SCAN, with Bader's analysis of the density", "program": "our DFT code", "known_error": "In our tests on over 100 crystals, our DFT code's and VASP's mean charges of an element differed by 0.01 e in the median, and by about 0.3 e at most, in perchlorates, where our DFT code's match a calculation with all the electrons."}, "notes": ["A Bader charge is not an oxidation state: in a salt it's usually smaller, and in an alloy it also counts how the atoms share the space.", "Our own script averages the atoms' charges, and gives any maximum of the density on a bond between two like atoms of a non-metal or metalloid to those atoms.", "Electrons between the atoms, as in an electride, count as an atom's unless the density has a maximum there."], "structure": {"cell": {"a": 2.957, "b": 11.136, "c": 3.011}, "sites": [["V", "4i", 0, 0.1449, 0], ["Ru", "2c", 0.5, 0, 0.5], ["B", "4j", 0, 0.2932, 0.5]], "relaxed_in": "r²SCAN", "starting_structure": "a calculated one, made by putting other elements into a structure from the Materials Project or the Crystallography Open Database and relaxing it with the learned potential PET-OMat"}, "values": {"mean_charges_e": {"V": 1.26, "Ru": -0.74, "B": -0.89}, "mean_basin_volumes_Å3": {"V": 8.3, "Ru": 16.6, "B": 8.1}}, "ground_state": {"method": "r²SCAN", "program": "our DFT code", "energy_above_hull_meV_per_atom": 12, "magnetic_order": "none"}, "run_times": {"this_property": ["Our DFT code, r²SCAN single point with Bader charges (5 atoms, 1,728 k-points): 12 s on 4 vCPUs (AMD EPYC)."]}}